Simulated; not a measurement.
{"title": "Electromigration barriers: the Si adatom on ZrSi2(130)", "crystal": {"formula": "ZrSi2", "structure": "C49", "space group": "Cmcm (63)", "r²SCAN conventional cell's edges in Å, and its angles": [3.688, 14.866, 3.666, 90.0, 90.0, 90.0]}, "face": "An ideal cut, bare and relaxed, with no search for a reconstruction or segregation. It has Si outermost. Of this plane's 4 ideal cuts it's the lowest in r²SCAN, at the exact composition. Those cuts are all between whole layers. A face with only part of its top layer wasn't among them, and can be lower.", "method": "Plane-wave PAW DFT, in a periodic slab of 114 atoms, 8.4 Å thick, with its lowest layers held, about 15 Å of vacuum and a dipole correction, at the perfect crystal's lattice at 0 K, with no spin–orbit coupling or zero-point energy. The learned potential PET-MAD proposed the starting structures, and gives none of the values. Structures and vibrations are r²SCAN's, without spin, with 0.25 eV of Gaussian smearing and k-points about 0.22 Å⁻¹ apart. Energies are single points on an interpolated mesh that is twice as fine, extrapolated from 0.15 eV of smearing to none, each with a search for lower electronic and magnetic states at 0.34 Å⁻¹. PBEsol and RPBE take those structures, scaled to their own volumes of the crystal. The smooth cutoff's middle is 360 eV in r²SCAN and 360 eV in the others. In our usual cell, of 76 sites, the defect came too near its own image, so the whole search was repeated in this wider one. The runs below include every cell's, and our tests of size began from the usual cells. The chemical potentials come from a bulk cell of 96 sites. The vibrations of form 2, the saddle of hop 11 and the saddle of hop 13 were run separately, in 21 minutes on an H100, and aren't among its listed runs.", "lab_check": "This method missed its lab check. The main method differed from 11 measured barriers of a metal's own adatom, on faces of Al, Cu, Ir, Rh and W, by 22% on average (9 too high), and gave no value for 1 more. Our limit for passing is 20%. Vacancies, formation energies and compounds' faces are unchecked.", "our_tests": "In r²SCAN, on pure metals, larger slabs moved 47 defects' easiest barriers on average by 5% of their mean size (0.29 eV at most, and 8 by over 10%), their formation energies by 10% (0.22 eV, and 22), and 39 activation energies by 4% (0.28 eV, and 7). Denser k-points moved barriers and activation energies by under 1% on average, and δD's prefactor by up to twofold. Compounds' faces weren't tested so. A search can miss a lower form or route. ", "about": "As this defect travels it carries 1 Si atom with it. A migration barrier is the highest saddle of the lowest route found on which the defect advances without end, over the lowest form that has the same atoms, which needn't lie on that route. How much it carries depends on its number too, so the activation energy adds its formation energy, with atoms taken from or given to the bulk. That is an effective energy at 300 °C, with the chemical potentials that the bulk's single defects set at the exact composition. δD is its number per area in equilibrium, with its vibrations' entropy, times its diffusion coefficient and an atom's volume, on a terrace with no steps or thermal expansion. Neither δD nor the activation energy is given where it forms for under 0.15 eV in this slab, since a face with so cheap a defect wouldn't stay as it was cut. Rates are from classical harmonic transition-state theory, with the forms in equilibrium with each other, and are poor for barriers under about 0.15 eV. All methods use r²SCAN's vibrations of all the free atoms, in which any mode under 1.0 THz counts as that, but for a saddle's unstable one. Diffusion is that of a walk on the listed hops. A hop with no prefactor of its own takes that of r²SCAN's limiting one, and a form with no vibrations of its own takes the entropy of r²SCAN's lowest. The walk's count of parallel paths can be threefold off. The temperatures stand for a working chip, an accelerated test and the hottest step in making its wiring, at zero pressure. The current's force isn't calculated here. Lengths are in Å, volumes in Å³, charges in e and moments in μB. Bader charges are rough, and are left out where the program found their basins unstable.", "search": {"about": "The potential tried the extra atom's hops, alone and in exchange with a neighbour. The defect could have at most two further misplaced atoms or empty sites, within about 5 Å, and no deeper than 1.6 Å. That width left out its displaced neighbours. A second search, from another seed, went on from the first. It sought no saddle over 7 eV. r²SCAN screened the likely hops by single points, and refined the lowest routes by climbing-image elastic bands.", "on the potential": {"forms": 41, "elastic bands": 1186}, "in r²SCAN": {"single points": 51, "relaxations": 17, "elastic bands": 18}}, "supercell": [[10.9992, -9.2654, 0.0], [10.9992, 9.2654, 0.0], [0.0, 0.0, 24.0]], "top layers of the clean face, in r²SCAN": {"Si": {"mean Bader charge": -0.47}, "Zr": {"mean Bader charge": 1.44}}, "forms, with energies over each method's lowest": [{"form": 1, "energy, eV": {"r²SCAN": 0.0, "PBEsol": 0.05, "RPBE": 0.0}, "in r²SCAN": {"parts": [{"part": "Si adatom", "height over the top": 0.74, "straight beneath": "no atom", "neighbours": {"Si": "1 at 2.37, 1 at 2.40, 1 at 2.42"}, "Bader charge": 0.09}], "other atoms far off any site, with that distance": [["Si", 1.85], ["Si", 0.81], ["Si", 0.72]], "structure": {"elements, in order": "Si36Zr18Si43Zr18", "positions": [[11.9158, -1.4192, 6.5], [11.9158, -4.888, 6.7831], [13.749, -6.1206, 7.7004], [13.749, -0.324, 7.9835], [11.9158, -8.4829, 9.4584], [11.9158, -2.6863, 9.7415], [15.5822, -1.4192, 6.5], [15.5822, -4.888, 6.7831], [6.4162, 3.1448, 7.7004], [17.4154, -0.324, 7.9835], [4.583, 0.7825, 9.4584], [15.5822, -2.6863, 9.7415], [19.2486, -1.4192, 6.5], [8.2494, 4.3774, 6.7831], [10.0826, 3.1448, 7.7004], [21.0818, -0.324, 7.9835], [8.2494, 0.7825, 9.4584], [8.2494, 6.5791, 9.7415], [11.9158, 7.8462, 6.5], [11.9158, 4.3774, 6.7831], [13.749, 3.1448, 7.7004], [2.7498, -0.324, 7.9835], [11.9158, 0.7825, 9.4584], [11.9158, 6.5791, 9.7415], [4.583, -1.4192, 6.5], [15.5822, 4.3774, 6.7831], [17.4154, 3.1448, 7.7004], [6.4162, -0.324, 7.9835], [15.5822, 0.7825, 9.4584], [4.583, -2.6863, 9.7415], [8.2494, -1.4192, 6.5], [8.2494, -4.888, 6.7831], [10.0826, -6.1206, 7.7004], [10.0826, -0.324, 7.9835], [19.2486, 0.7825, 9.4584], [8.2494, -2.6863, 9.7415], [11.9158, -7.8682, 6.7025], [13.749, -3.1404, 7.781], [11.9158, -5.6665, 9.6609], [4.583, 1.3972, 6.7025], [17.4154, -3.1404, 7.781], [4.583, 3.5989, 9.6609], [8.2494, 1.3972, 6.7025], [10.0826, 6.125, 7.781], [8.2494, 3.5989, 9.6609], [11.9158, 1.3972, 6.7025], [13.749, 6.125, 7.781], [11.9158, 3.5989, 9.6609], [15.5822, 1.3972, 6.7025], [6.4162, -3.1404, 7.781], [15.5822, 3.5989, 9.6609], [19.2486, 1.3972, 6.7025], [10.0826, -3.1404, 7.781], [8.2494, -5.6665, 9.6609], [13.752, -3.9075, 10.6496], [2.7639, 1.8334, 10.9293], [11.9467, -6.3779, 12.2755], [11.8848, -0.6367, 12.8621], [13.7633, -1.6413, 13.8437], [11.4902, -5.6682, 14.5248], [6.4166, 5.3611, 10.6537], [6.4248, 1.8248, 10.9456], [4.6121, 2.9049, 12.3135], [15.583, -0.5757, 12.8091], [17.4201, -1.6167, 13.8403], [6.4284, 4.0403, 13.7837], [4.5757, 3.0216, 14.8833], [10.0847, 5.3651, 10.6575], [10.0796, 1.8307, 10.946], [8.2473, 2.9031, 12.3146], [19.2554, -0.5506, 12.8393], [10.0943, 7.6722, 13.8517], [10.0712, 4.0443, 13.7707], [8.2575, 3.0106, 14.9098], [13.7465, 5.3566, 10.6706], [13.7686, 1.8553, 10.9727], [11.8703, 2.8854, 12.2811], [0.9155, -0.5338, 12.8286], [2.7263, -1.6317, 13.8369], [14.0012, 4.122, 14.0484], [11.999, 3.1168, 14.7655], [6.4089, -3.9124, 10.6563], [17.3843, 1.8596, 10.9634], [15.5703, 2.9598, 12.3781], [4.5845, -0.5869, 12.8393], [6.4154, -1.6554, 13.8336], [6.1962, -5.1809, 14.0434], [15.5896, 2.6089, 15.2011], [10.0802, -3.9154, 10.705], [10.0801, -7.4046, 10.9615], [8.2527, -6.3793, 12.235], [8.2815, -0.6403, 12.8507], [10.0752, -1.6936, 13.9631], [4.5952, -4.3236, 15.643], [8.482, -5.7139, 14.4847], [10.0024, -3.8232, 14.9804], [13.7197, -5.2505, 13.7783], [13.743, -0.9624, 10.7923], [11.9456, -3.4886, 12.6408], [2.7983, 1.2568, 13.6122], [17.4167, -0.9506, 10.793], [15.5818, -3.4754, 12.64], [6.4316, 1.2391, 13.6269], [10.0859, 8.323, 10.8], [8.2508, 5.8159, 12.6271], [10.0751, 1.2335, 13.6241], [2.7542, -0.9567, 10.7888], [11.9033, 5.8014, 12.6521], [13.7296, 1.2318, 13.6247], [6.4175, -0.9651, 10.7858], [4.5807, -3.4368, 12.6217], [17.4024, 1.2467, 13.622], [10.0821, -0.9567, 10.7825], [8.2069, -3.4915, 12.6301], [10.0782, -7.9441, 13.6274]]}}}, {"form": 2, "energy, eV": {"r²SCAN": 0.11, "PBEsol": 0.0, "RPBE": 0.06}, "in r²SCAN": {"parts": [{"part": "Si adatom", "height over the top": 0.76, "straight beneath": "no atom", "neighbours": {"Si": "3 at 2.39"}}], "its vibrations' entropy over form 1's, in k": 0.0, "its share of these defects at 300 °C": 0.05}}, {"form": 3, "energy, eV": {"r²SCAN": 0.28, "PBEsol": 0.23, "RPBE": 0.25}, "in r²SCAN": {"parts": [{"part": "Si adatom", "height over the top": 0.74, "straight beneath": "no atom", "neighbours": {"Si": "1 at 2.32, 1 at 2.37, 1 at 2.46"}}], "other atoms far off any site, with that distance": [["Si", 1.77], ["Si", 0.81]]}}, {"form": 4, "energy, eV": {"r²SCAN": 0.33, "PBEsol": 0.22, "RPBE": 0.21}, "in r²SCAN": {"parts": [{"part": "Si adatom", "height over the top": 1.04, "straight beneath": "Si, 8.2 down", "neighbours": {"Si": "3 at 2.32"}}], "other atoms far off any site, with that distance": [["Si", 0.89], ["Si", 0.88], ["Si", 0.65], ["Si", 0.65]]}}, {"form": 5, "energy, eV": {"r²SCAN": 0.39, "RPBE": 0.34}, "in r²SCAN": {"parts": [{"part": "Si adatom", "height over the top": 0.91, "straight beneath": "no atom", "neighbours": {"Si": "1 at 2.38, 1 at 2.39, 1 at 2.50", "Zr": "1 at 2.79"}}], "other atoms far off any site, with that distance": [["Si", 2.0], ["Si", 0.95], ["Si", 0.8]]}}, {"form": 6, "energy, eV": {"r²SCAN": 0.48, "PBEsol": 0.38, "RPBE": 0.38}, "in r²SCAN": {"parts": [{"part": "Si adatom", "height over the top": 0.52, "straight beneath": "no atom", "neighbours": {"Si": "2 at 2.41, 1 at 2.52", "Zr": "1 at 2.95"}}], "dumbbell": "Si and Si share Si's site, 2.40 Å apart.", "other atoms far off any site, with that distance": [["Si", 1.64]]}}, {"form": 7, "energy, eV": {"r²SCAN": 0.62, "PBEsol": 0.43, "RPBE": 0.47}, "in r²SCAN": {"parts": [{"part": "Si vacancy", "site's depth under the top": 0.0}, {"part": "Si adatom", "height over the top": 1.26, "straight beneath": "Zr, 9.5 down", "neighbours": {"Si": "1 at 2.26, 1 at 2.31", "Zr": "1 at 3.00, 1 at 3.03"}}, {"part": "Si adatom", "height over the top": 0.33, "straight beneath": "Si, 2.6 down", "neighbours": {"Si": "1 at 2.31, 2 at 2.45, 1 at 2.62"}}], "the parts' distances from each other": [4.22, 5.31, 2.31]}}, {"form": 8, "energy, eV": {"r²SCAN": 0.66, "PBEsol": 0.45, "RPBE": 0.56}, "in r²SCAN": {"parts": [{"part": "Si adatom", "straight beneath": "no atom", "neighbours": {"Si": "1 at 2.35, 1 at 2.46, 1 at 2.53, 1 at 2.99"}}], "other atoms far off any site, with that distance": [["Si", 1.84], ["Si", 0.74], ["Si", 0.7]]}}, {"form": 9, "energy, eV": {"r²SCAN": 0.74, "PBEsol": 0.39, "RPBE": 0.59}, "in r²SCAN": {"parts": [{"part": "Si adatom", "height over the top": 0.2, "straight beneath": "Si, 2.5 down", "neighbours": {"Si": "2 at 2.44, 1 at 2.51", "Zr": "2 at 3.02"}}]}}, {"form": 10, "energy, eV": {"r²SCAN": 0.79, "PBEsol": 0.52, "RPBE": 0.61}, "in r²SCAN": {"parts": [{"part": "Si adatom", "straight beneath": "Si, 6.2 down", "neighbours": {"Si": "1 at 2.28, 1 at 3.13", "Zr": "2 at 2.79"}}]}}], "hops, with energies likewise": [{"hop": 1, "from form": 3, "to form": 2, "moves": ["Si goes 1.56 Å, from off the sites to Si's site"], "saddle, eV": {"r²SCAN": 0.4, "PBEsol": 0.26, "RPBE": 0.32}}, {"hop": 2, "from form": 2, "to form": 1, "moves": ["Si goes 1.86 Å, from Si's site to off the sites"], "saddle, eV": {"r²SCAN": 0.51, "PBEsol": 0.45, "RPBE": 0.45}}, {"hop": 3, "from form": 6, "to form": 2, "moves": ["Si goes 1.55 Å, from off the sites to Si's site"], "saddle, eV": {"r²SCAN": 0.65, "PBEsol": 0.49, "RPBE": 0.52}}, {"hop": 4, "from form": 10, "to form": 7, "moves": ["Si goes 2.23 Å, from Si's site to Si's site", "Si goes 2.05 Å, from Si's site to Si's site", "Si goes 1.73 Å, from Si's site to off the sites", "Si goes 1.46 Å"], "saddle, eV": {"r²SCAN": 0.8, "PBEsol": 0.57, "RPBE": 0.64}}, {"hop": 5, "from form": 1, "to form": 3, "moves": ["Si goes 3.33 Å"], "r²SCAN Vineyard prefactor from form 1, THz": 29.0}, {"hop": 6, "from form": 9, "to form": 10, "moves": ["Si goes 1.42 Å"], "saddle, eV": {"r²SCAN": 0.9, "PBEsol": 0.52, "RPBE": 0.69}}, {"hop": 7, "from form": 2, "to form": 5, "moves": ["Si goes 1.98 Å", "Si goes 1.77 Å, from Si's site to off the sites", "Si goes 1.72 Å, from Si's site to off the sites", "Si goes 1.27 Å"], "saddle, eV": {"r²SCAN": 1.08, "PBEsol": 0.84, "RPBE": 0.88}}, {"hop": 8, "from form": 2, "to form": 8, "moves": ["Si goes 2.49 Å", "Si goes 1.6 Å, from Si's site to off the sites", "Si goes 1.17 Å"], "saddle, eV": {"r²SCAN": 1.08, "PBEsol": 0.83, "RPBE": 0.93}}, {"hop": 9, "from form": 5, "to form": 2, "moves": ["Si goes 2.12 Å", "Si goes 1.45 Å, from off the sites to Si's site", "Si goes 1.27 Å, from off the sites to Si's site"], "saddle, eV": {"r²SCAN": 1.13, "PBEsol": 0.99, "RPBE": 1.01}}, {"hop": 10, "from form": 6, "to form": 4, "moves": ["Si goes 2.75 Å"], "saddle, eV": {"r²SCAN": 1.19, "PBEsol": 0.99, "RPBE": 1.0}}, {"hop": 11, "from form": 7, "to form": 4, "moves": ["Si goes 4.63 Å", "Si goes 2.03 Å, from Si's site to Si's site", "Si goes 1.27 Å", "Si goes 1.7 Å", "Si goes 0.94 Å, from Si's site to off the sites"], "saddle, eV": {"r²SCAN": 1.3, "RPBE": 1.06}, "r²SCAN Vineyard prefactor from form 1, THz": 260.0}, {"hop": 12, "from form": 9, "to form": 8, "moves": ["Si goes 1.21 Å", "Si goes 1.83 Å, from Si's site to off the sites"], "saddle, eV": {"PBEsol": 1.09}, "r²SCAN Vineyard prefactor from form 1, THz": 210.0}, {"hop": 13, "from form": 10, "to form": 5, "moves": ["Si goes 2.55 Å", "Si goes 1.98 Å, from Si's site to off the sites", "Si goes 1.32 Å, from Si's site to off the sites"], "saddle, eV": {"r²SCAN": 1.44, "PBEsol": 1.24, "RPBE": 1.27}, "r²SCAN Vineyard prefactor from form 1, THz": 160.0}], "directions": {"along [001]": {"the hops in one period of r²SCAN's route, each in some orientation and sense": [5, 1, 2], "limiting hop": {"r²SCAN": 5, "PBEsol": 5, "RPBE": 5}, "limiting saddle, in r²SCAN": {"moving atoms": [{"element": "Si", "off the straight line": 1.01, "neighbours": {"Si": "1 at 2.27, 1 at 2.32", "Zr": "1 at 3.11, 1 at 3.21"}, "Bader charge": 0.05}], "structure": {"elements, in order": "Si36Zr18Si43Zr18", "positions": [[11.9158, -1.4192, 6.5], [11.9158, -4.888, 6.7831], [13.749, -6.1206, 7.7004], [13.749, -0.324, 7.9835], [11.9158, -8.4829, 9.4584], [11.9158, -2.6863, 9.7415], [15.5822, -1.4192, 6.5], [15.5822, -4.888, 6.7831], [6.4162, 3.1448, 7.7004], [17.4154, -0.324, 7.9835], [4.583, 0.7825, 9.4584], [15.5822, -2.6863, 9.7415], [19.2486, -1.4192, 6.5], [8.2494, 4.3774, 6.7831], [10.0826, 3.1448, 7.7004], [21.0818, -0.324, 7.9835], [8.2494, 0.7825, 9.4584], [8.2494, 6.5791, 9.7415], [11.9158, 7.8462, 6.5], [11.9158, 4.3774, 6.7831], [13.749, 3.1448, 7.7004], [2.7498, -0.324, 7.9835], [11.9158, 0.7825, 9.4584], [11.9158, 6.5791, 9.7415], [4.583, -1.4192, 6.5], [15.5822, 4.3774, 6.7831], [17.4154, 3.1448, 7.7004], [6.4162, -0.324, 7.9835], [15.5822, 0.7825, 9.4584], [4.583, -2.6863, 9.7415], [8.2494, -1.4192, 6.5], [8.2494, -4.888, 6.7831], [10.0826, -6.1206, 7.7004], [10.0826, -0.324, 7.9835], [19.2486, 0.7825, 9.4584], [8.2494, -2.6863, 9.7415], [11.9158, -7.8682, 6.7025], [13.749, -3.1404, 7.781], [11.9158, -5.6665, 9.6609], [4.583, 1.3972, 6.7025], [17.4154, -3.1404, 7.781], [4.583, 3.5989, 9.6609], [8.2494, 1.3972, 6.7025], [10.0826, 6.125, 7.781], [8.2494, 3.5989, 9.6609], [11.9158, 1.3972, 6.7025], [13.749, 6.125, 7.781], [11.9158, 3.5989, 9.6609], [15.5822, 1.3972, 6.7025], [6.4162, -3.1404, 7.781], [15.5822, 3.5989, 9.6609], [19.2486, 1.3972, 6.7025], [10.0826, -3.1404, 7.781], [8.2494, -5.6665, 9.6609], [13.7509, -3.9098, 10.6477], [2.7658, 1.8359, 10.924], [11.9541, -6.3718, 12.263], [11.8715, -0.6587, 12.8681], [13.7602, -1.6616, 13.8246], [11.4831, -5.674, 14.5091], [6.4197, 5.3621, 10.656], [6.4277, 1.8377, 10.9437], [4.6105, 2.9156, 12.3106], [15.5829, -0.5897, 12.8113], [17.4255, -1.6139, 13.8519], [6.4367, 4.0673, 13.8246], [4.5817, 3.0329, 14.875], [10.0864, 5.3649, 10.6597], [10.0861, 1.8373, 10.9448], [8.2633, 2.9204, 12.3218], [19.2501, -0.5388, 12.8419], [10.0872, 7.6743, 13.8551], [10.0726, 4.041, 13.7866], [8.2504, 3.0177, 14.9221], [13.7444, 5.359, 10.6564], [13.7491, 1.8326, 10.9486], [11.9116, 2.9099, 12.3069], [0.9248, -0.5471, 12.8433], [2.7609, -1.6077, 13.8498], [13.8584, 4.0487, 13.9249], [11.9327, 3.0193, 14.8363], [6.413, -3.9028, 10.6632], [17.393, 1.8489, 10.9514], [15.5404, 2.9377, 12.3588], [4.5702, -0.5429, 12.7873], [6.4021, -1.5545, 13.8376], [6.3333, -5.2651, 13.8918], [15.5106, 2.7538, 15.0252], [10.0781, -3.9152, 10.7105], [10.0861, -7.4037, 10.9489], [8.2472, -6.3617, 12.2597], [8.2927, -0.6198, 12.8258], [10.0537, -1.6777, 13.9981], [6.286, -3.3599, 15.2165], [8.6724, -5.7481, 14.5031], [10.0058, -3.7951, 15.0302], [13.7229, -5.2455, 13.7667], [13.7444, -0.9699, 10.7881], [11.9363, -3.4909, 12.6419], [2.7891, 1.2689, 13.609], [17.4134, -0.9504, 10.7955], [15.5796, -3.4735, 12.6329], [6.4354, 1.2437, 13.6053], [10.0867, 8.3222, 10.8037], [8.2618, 5.8252, 12.6323], [10.082, 1.2311, 13.615], [2.7509, -0.9542, 10.7824], [11.926, 5.8107, 12.6513], [13.7166, 1.1981, 13.5988], [6.4219, -0.9583, 10.7833], [4.5757, -3.4266, 12.6192], [17.372, 1.2616, 13.6362], [10.0818, -0.96, 10.7774], [8.2084, -3.4765, 12.6532], [10.098, -7.9512, 13.6152]]}}}, "across [001]": {"the hops in one period of r²SCAN's route, each in some orientation and sense": [12, 8, 3, 10, 11, 4, 6], "limiting hop": {"r²SCAN": 12, "PBEsol": 11, "RPBE": 12}, "form 1 isn't on this route, whose barrier from its own lowest form is, in eV": {"r²SCAN": 1.3, "RPBE": 1.16}, "limiting saddle, in r²SCAN": {"moving atoms": [{"element": "Si", "neighbours": {"Si": "1 at 2.36, 1 at 2.39, 1 at 2.93, 1 at 3.18", "Zr": "1 at 2.90"}, "Bader charge": 0.04}, {"element": "Si", "off the straight line": 0.44, "neighbours": {"Si": "1 at 2.34, 1 at 2.38, 1 at 2.69", "Zr": "1 at 2.72"}, "Bader charge": -0.26}], "structure": {"elements, in order": "Si36Zr18Si43Zr18", "positions": [[11.9158, -1.4192, 6.5], [11.9158, -4.888, 6.7831], [13.749, -6.1206, 7.7004], [13.749, -0.324, 7.9835], [11.9158, -8.4829, 9.4584], [11.9158, -2.6863, 9.7415], [15.5822, -1.4192, 6.5], [15.5822, -4.888, 6.7831], [6.4162, 3.1448, 7.7004], [17.4154, -0.324, 7.9835], [4.583, 0.7825, 9.4584], [15.5822, -2.6863, 9.7415], [19.2486, -1.4192, 6.5], [8.2494, 4.3774, 6.7831], [10.0826, 3.1448, 7.7004], [21.0818, -0.324, 7.9835], [8.2494, 0.7825, 9.4584], [8.2494, 6.5791, 9.7415], [11.9158, 7.8462, 6.5], [11.9158, 4.3774, 6.7831], [13.749, 3.1448, 7.7004], [2.7498, -0.324, 7.9835], [11.9158, 0.7825, 9.4584], [11.9158, 6.5791, 9.7415], [4.583, -1.4192, 6.5], [15.5822, 4.3774, 6.7831], [17.4154, 3.1448, 7.7004], [6.4162, -0.324, 7.9835], [15.5822, 0.7825, 9.4584], [4.583, -2.6863, 9.7415], [8.2494, -1.4192, 6.5], [8.2494, -4.888, 6.7831], [10.0826, -6.1206, 7.7004], [10.0826, -0.324, 7.9835], [19.2486, 0.7825, 9.4584], [8.2494, -2.6863, 9.7415], [11.9158, -7.8682, 6.7025], [13.749, -3.1404, 7.781], [11.9158, -5.6665, 9.6609], [4.583, 1.3972, 6.7025], [17.4154, -3.1404, 7.781], [4.583, 3.5989, 9.6609], [8.2494, 1.3972, 6.7025], [10.0826, 6.125, 7.781], [8.2494, 3.5989, 9.6609], [11.9158, 1.3972, 6.7025], [13.749, 6.125, 7.781], [11.9158, 3.5989, 9.6609], [15.5822, 1.3972, 6.7025], [6.4162, -3.1404, 7.781], [15.5822, 3.5989, 9.6609], [19.2486, 1.3972, 6.7025], [10.0826, -3.1404, 7.781], [8.2494, -5.6665, 9.6609], [13.7572, -3.9133, 10.6489], [2.7414, 1.8622, 10.9669], [11.9268, -6.292, 12.4113], [11.9161, -0.5298, 12.7726], [13.7782, -1.6839, 13.7366], [13.3253, -4.9422, 14.2681], [11.8568, -6.5607, 15.0933], [6.4136, 5.3595, 10.6546], [6.4293, 1.8302, 10.9468], [4.6251, 2.8894, 12.2729], [15.5999, -0.5477, 12.8119], [17.4021, -1.6368, 13.867], [6.4117, 4.06, 13.7728], [4.4042, 3.2381, 14.682], [10.0823, 5.3584, 10.6518], [10.0853, 1.8347, 10.9414], [8.2703, 2.9101, 12.3175], [19.2364, -0.6037, 12.8281], [10.0886, 7.6336, 13.8366], [10.0706, 4.0521, 13.7636], [8.2368, 3.0479, 14.9133], [13.7499, 5.3628, 10.6542], [13.7494, 1.8368, 10.9387], [11.9216, 2.9125, 12.3168], [0.9159, -0.5771, 12.8023], [2.7445, -1.6082, 13.8529], [13.7561, 4.053, 13.767], [11.9161, 3.0634, 14.9133], [6.4164, -3.903, 10.6579], [17.4191, 1.8372, 10.9467], [15.5823, 2.9157, 12.3168], [4.5902, -0.5733, 12.8355], [6.4159, -1.6232, 13.8732], [6.4052, -5.2037, 13.7702], [15.5816, 3.0398, 14.9097], [10.0683, -3.9109, 10.6272], [10.0968, -7.4226, 10.9498], [8.2539, -6.351, 12.309], [8.2443, -0.5533, 12.8397], [10.0868, -1.6847, 13.7992], [10.2093, -5.2151, 13.8824], [8.2645, -6.1989, 14.8388], [0.98, 7.0606, 15.1719], [13.7525, -0.9568, 10.788], [11.8933, -3.4072, 12.5343], [2.7483, 1.2533, 13.6164], [17.4115, -0.9605, 10.7942], [15.5802, -3.4864, 12.6317], [6.434, 1.2675, 13.6323], [10.0772, 8.3059, 10.7867], [8.2454, 5.8012, 12.6245], [10.0968, 1.2683, 13.6317], [2.7551, -0.9477, 10.7973], [11.9176, 5.8087, 12.6309], [13.7475, 1.2672, 13.6221], [6.425, -0.9601, 10.8023], [4.582, -3.4499, 12.6319], [17.4145, 1.2554, 13.627], [10.08, -0.9562, 10.7957], [8.2588, -3.4687, 12.6354], [10.0578, -8.0411, 13.6137]]}}}}, "for reference, copper's adatom on (111), calculated alike": {"migration barrier, eV": {"r²SCAN": 0.05, "PBEsol": 0.05, "RPBE": 0.05}, "activation energy, with its formation, eV": {"r²SCAN": 0.94, "PBEsol": 0.99}}, "doubts": ["In r²SCAN the Si vacancy on (130) forms for under 0.15 eV, so in equilibrium this face wouldn't stay as it was cut.", "Some of these results are doubtful; see the notes after them."], "notes_on_the_results": {"doubts": ["The potential's search left paths untried or unsettled that might be lower.", "In r²SCAN the Si adatom on (130) forms for under 0.15 eV, so in equilibrium this face wouldn't stay as it was cut."]}, "run_times": ["r²SCAN relaxation of the crystal, and its stresses in each functional, in the DFT code (6 atoms): 92 s on 16 vCPUs (AMD EPYC).", "r²SCAN relaxation of the clean face in the DFT code (19 atoms): 84 s on 16 vCPUs (Intel Xeon).", "r²SCAN relaxation, 2 runs (76 to 115 atoms): 28 to 114 s each on 16 vCPUs (AMD EPYC, Intel Xeon).", "r²SCAN single point, with a search for lower electronic states, in the DFT code, 31 runs (76 to 115 atoms): 18 to 43 s each on one H100.", "PBEsol single point, with a search for lower electronic states, in the DFT code, 16 runs (76 to 115 atoms): 109 to 576 s each on 16 vCPUs (AMD EPYC, AMD EPYC 9755, Intel Xeon, Intel Xeon 6975P-C).", "RPBE single point, with a search for lower electronic states, in the DFT code, 19 runs (76 to 115 atoms): 113 to 972 s each on 16 vCPUs (AMD EPYC, AMD EPYC 9755, Intel Xeon, Intel Xeon 6975P-C, Intel Xeon Platinum 8375C).", "r²SCAN vibrations in the DFT code (76 atoms): 1,164 s on 16 vCPUs (AMD EPYC).", "search for forms and paths on a learned potential, 2 runs (77 to 115 atoms): 5,279 to 8,082 s each on 16 vCPUs (Intel Xeon).", "r²SCAN single points on proposed structures in the DFT code, 21 runs (77 to 115 atoms): 9 to 31 s each on one H100.", "r²SCAN relaxation, 47 runs (77 to 115 atoms): 9 to 27 s each on one H100.", "r²SCAN climbing-image elastic band in the DFT code, 51 runs (77 to 115 atoms): 19 to 93 s each on one H100.", "r²SCAN single point, with a search for lower electronic states, in the DFT code, 16 runs (77 to 115 atoms): 161 to 838 s each on 16 vCPUs (AMD EPYC, AMD EPYC 9755, Intel Xeon, Intel Xeon 6975P-C, Intel Xeon Platinum 8259CL, Intel Xeon Platinum 8488C).", "PBEsol single point, with a search for lower electronic states, in the DFT code, 31 runs (77 to 115 atoms): 13 to 29 s each on one H100.", "RPBE single point, with a search for lower electronic states, in the DFT code, 28 runs (77 to 115 atoms): 14 to 28 s each on one H100.", "r²SCAN vibrations, for some of the atoms, in the DFT code, 8 runs (77 to 115 atoms): 72 to 124 s each on one H100.", "r²SCAN vibrations, for some of the atoms, in the DFT code, 15 runs (77 to 115 atoms): 1,391 to 10,723 s each on 16 vCPUs (AMD EPYC, Intel Xeon, Intel Xeon 6975P-C).", "search for forms and paths on a learned potential (77 atoms): 3,070 s on 32 vCPUs (AMD EPYC).", "r²SCAN vibrations in the DFT code (114 atoms): 67 s on one H100.", "r²SCAN climbing-image elastic band in the DFT code, 8 runs (115 atoms): 335 to 3,967 s each on 16 vCPUs (AMD EPYC, Intel Xeon)."]}